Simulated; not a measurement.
{"material": "amorphous Ta₀.₇Ti₀.₃O₂.₃₅ on GaN", "family": "amorphous insulators on GaN and silicon carbide", "design": {"channel": "GaN", "host": "Ta", "guest": "Ti", "share": 0.3, "nitrogen": 0}, "what": "band alignment of amorphous Ta₀.₇Ti₀.₃O₂.₃₅ on GaN(0001)", "method": "The line-up is the mean of 10 stacks in r²SCAN, and the insulator's edges are the median of 6 vibrating cells in dielectric-dependent PBE0. All were quenched with the learned potential PET-MAD. The channel's edges are HSE06's, with spin–orbit coupling. The code is our DFT code, but for the channel's lattice and spin–orbit shift and the permittivity, which are VASP's. The interfaces are abrupt, with no interlayer. A stack has a gap if r²SCAN gives it over 0.3 eV at its one k-point. The others are averaged in, and the barriers are unsound if they are the majority. The optical permittivity is from r²SCAN in VASP.", "check_against_measurements": {"summary": "Barriers for holes were compared with 18 photoemission values from three groups, mostly of simple oxides on GaN. A change of insulator within one group's values was 0.63 eV off, against 1.03 eV for predicting no change, but among the metal oxides alone it was hardly better than predicting no change. Barriers for electrons failed the same check (1.6 eV off, no better than no change), and oxynitrides, the interface's own dipole and the other properties are unchecked.", "properties": {"barrier for holes": {"bar": "missed, with an error in a change of 0.63 eV, where 0.5 was allowed and predicting no change gives 1.03", "least_change_taken_as_resolved": "0.65 eV"}}, "failed": {"barrier for electrons": "an error in a change of 1.63 eV, against a bar of 0.50 and 1.60 for predicting no change"}}, "known_limit": "Against 12 measured cases on GaN and SiC, ten of this method's conduction edges were within about 0.8 eV, as often high as low. MgO's was about 3 eV too low, and that of an oxide of Al and Ti 1.5 eV too high. So a change in the barrier for electrons between insulators was no better than predicting none.", "caveats": ["By our own rule, a cell is partly crystallised if its cations' strongest Bragg peak is over half a perfect crystal's. Glassy ones have 0.15 to 0.4 of it, and some lie between.", "The hybrid's gaps of these glasses can miss those of real films by about 2 eV either way. Silica's is 9.9 eV against a measured 8.9 (Afanas'ev and Stesmans, 2000), and MgO's barriers on GaN are 2.3 eV for holes and 0.1 for electrons, against a measured 1.2 and 2.8 (Supardan and colleagues, 2019)."], "against_photoemission": "This very pair wasn't compared. In the check's Ta₂O₅ on GaN, the insulator's conduction edge over the channel's valence edge is 0.78 eV above one group's measured value, and the barrier for holes is 0.44 eV above one group's measured value. This design may miss by another amount.", "percent_of_stacks_with_a_gap": 100.0, "channel_gap_ev": 3.154, "values": {"electron_barrier_ev": 0.98, "hole_barrier_ev": 1.066, "insulator_gap_ev": 5.2, "density_g_cm3": 5.95, "optical_permittivity": 4.179}, "standard_errors_of_sampling": {"electron_barrier_ev": 0.108, "hole_barrier_ev": 0.094, "insulator_gap_ev": 0.141, "density_g_cm3": 0.073, "optical_permittivity": 0.054}, "partly_crystallised_but_counted_with_the_rest": {"stacks": "0 of 10", "cells_of_the_glass": "0 of 6"}, "definitions": "The barrier for holes is the channel's valence edge less the insulator's, and that for electrons is the insulator's conduction edge less the channel's. By our own rule, the glass's valence edge passes over one filled level for every 20 anions, which in oxides usually puts it 0.2 to 0.7 eV under the highest, and with nitrogen can put it further. Its conduction edge passes over up to as many empty levels that are spread over fewer than ten atoms.", "run_times": ["r²SCAN and HSE06 on the channel's crystal in our DFT code (4 atoms): 11 s on 16 vCPUs (Intel Xeon).", "melt, quench and vibrations of the glass with PET-MAD, 6 runs (97 atoms): 1,392 to 2,177 s each on 4 vCPUs (AMD EPYC).", "r²SCAN relaxation of the glass in our DFT code, 6 runs (97 atoms): 193 to 1,051 s each on 16 vCPUs (AMD EPYC, Intel Xeon).", "levels of the glass in our DFT code, once with HSE06 and twice with dielectric-dependent PBE0, 6 runs (97 atoms): 262 to 552 s each on 16 vCPUs (AMD EPYC, Intel Xeon).", "melt and quench of the insulator on the channel with PET-MAD, 10 runs (281 atoms): 668 to 3,805 s each on 16 vCPUs (AMD EPYC, Intel Xeon).", "r²SCAN relaxation of the stack in our DFT code, 10 runs (371 atoms): 432 to 1,007 s each on 16 vCPUs (AMD EPYC, Intel Xeon)."]}